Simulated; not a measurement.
{"material": "amorphous Ge₃₂Se₆₈", "nominal_atomic_percent": {"Ge": 32.0, "Se": 68.0}, "how_its_cells_were_made": "A learned potential (a NEP) cooled 6 melts of about 100 atoms (starting temperature 1200 K) at 0.7 K/ps, under 0.3 GPa, and another, PET-MAD, annealed them. VASP, in r²SCAN+rVV10 without spin, then relaxed each glass's atoms and volume at 0 K. The melts were cooled under a load, which was chosen to bring six trial glasses near their measured densities. So fast a quench leaves more disorder than a real glass has, and the composition may really crystallise or unmix.", "cell": "Number 1 of 6. One cell's values scatter about the glass's.", "atoms_in_the_cell": {"Ge": 32, "Se": 68}, "structure": {"method": "A learned potential's quench, last relaxed in r²SCAN+rVV10 by our DFT code.", "cubic_cell_side_angstrom": 14.535, "positions_angstrom": {"Ge": [[3.42, 9.9, 13.15], [0.38, 4.44, 14.1], [11.85, 9.18, 8.39], [5.73, 7.16, 8.42], [11.19, 11.57, 3.49], [10.49, 2.7, 5.8], [3.32, 0.93, 2.83], [3.11, 4.56, 8.27], [6.48, 1.28, 11.75], [7.4, 14.02, 8.69], [9.1, 14.02, 5.28], [3.97, 9.67, 6.29], [0.34, 11.56, 10.75], [11.04, 8.76, 2.38], [7.91, 12.53, 11.22], [7.68, 3.19, 14.46], [2.08, 12.64, 0.68], [13.25, 2.86, 12.13], [1.55, 7.65, 0.48], [9.49, 2.38, 3.06], [7.49, 8.17, 1.79], [13.35, 6.12, 2.32], [13.49, 14.09, 12.97], [14.35, 3.89, 8.89], [2.05, 12.8, 7.47], [4.74, 2.71, 0.0], [3.46, 1.47, 5.84], [13.58, 12.65, 1.34], [9.32, 6.7, 8.86], [13.7, 11.6, 8.54], [7.24, 9.72, 13.58], [5.57, 7.68, 4.77]], "Se": [[0.02, 14.07, 10.95], [9.0, 10.72, 12.33], [6.46, 11.98, 9.42], [5.48, 9.69, 12.0], [3.62, 0.04, 7.72], [11.12, 4.22, 7.46], [6.07, 9.96, 5.15], [11.92, 1.28, 13.33], [9.64, 3.71, 1.11], [6.48, 1.4, 0.94], [0.94, 2.51, 12.86], [2.85, 2.78, 1.41], [6.27, 1.46, 9.4], [14.36, 13.41, 7.05], [9.12, 7.85, 3.46], [9.38, 13.98, 10.0], [8.31, 2.73, 12.23], [6.67, 10.38, 1.27], [11.31, 11.46, 8.66], [4.02, 3.75, 6.22], [8.2, 7.6, 14.14], [8.86, 0.07, 2.97], [5.19, 1.29, 4.19], [10.97, 6.32, 10.51], [2.79, 12.2, 13.03], [0.44, 14.48, 0.55], [6.65, 6.32, 6.38], [12.62, 2.6, 9.89], [14.09, 3.74, 6.48], [0.08, 6.12, 9.61], [5.85, 6.67, 2.64], [0.78, 7.4, 2.69], [10.29, 7.95, 7.09], [6.98, 14.12, 6.35], [0.74, 11.08, 1.87], [0.17, 8.65, 13.33], [5.9, 4.78, 14.37], [9.52, 11.7, 5.14], [11.67, 8.55, 10.69], [1.66, 6.47, 7.89], [4.26, 9.07, 8.57], [12.44, 13.54, 3.18], [7.49, 7.78, 9.89], [8.36, 3.31, 4.94], [3.23, 7.69, 5.18], [3.96, 13.39, 1.88], [6.82, 13.75, 12.91], [10.67, 0.51, 6.72], [2.41, 11.3, 5.65], [1.97, 8.56, 11.82], [11.74, 2.56, 3.8], [12.19, 6.14, 4.38], [2.38, 5.66, 14.02], [12.46, 9.64, 4.07], [1.89, 2.81, 9.29], [3.49, 9.01, 0.81], [4.85, 5.33, 9.69], [8.9, 4.42, 8.35], [10.39, 10.8, 1.37], [11.92, 7.24, 0.77], [4.27, 1.97, 12.33], [12.4, 12.18, 13.86], [14.01, 9.41, 7.47], [14.07, 6.04, 5.84], [13.06, 5.15, 12.77], [13.96, 3.92, 1.68], [2.49, 11.76, 9.54], [1.57, 0.96, 4.43]]}}, "density": {"method": "The volume that VASP's r²SCAN+rVV10 gave after the learned potential's quench.", "known_error": "It was about 4% under the measured density in 32 chalcogenide glasses and films.", "g_per_cm3": 4.16}, "thermal_conductivity": {"method": "Calculated by the harmonic theory of Allen and Feldman, in r²SCAN+rVV10 without spin, by our plane-wave PAW DFT code. That relaxed the cell's atoms again at its volume, to 0.003 eV/Å, and found its force constants by perturbation theory, at 300 eV and Γ. They were interpolated to 4×4×4 wavevectors, with the long-ranged forces of the Born charges. A mode's diffusivity sums its couplings to the others by the heat flux, and we gave that sum's delta function a Gaussian's standard deviation of 0.43 meV, which is four spacings of the lower half of the modes. The modes have Bose–Einstein statistics, and the structure is frozen at every temperature. Anharmonicity, the long free paths of sound waves, any electrons' heat and a film's interfaces are left out.", "known_error": "It usually reads low, and it failed its check on changes. For about 35 chalcogenide glasses and films at room temperature, it gave a median of about 0.75 of the measured value, and 0.6 to 1.15 for eight in ten. Most bulk selenides read about 0.7, as did Ge₂Sb₂Te₅, the best-measured film, while one laboratory's films and two Te-rich glasses mostly read high. It followed the changes among bulk Ge–Ga–Se glasses, but among like tellurides it did worse than assuming none. Other temperatures are unchecked, and many such glasses soften or crystallise below 600 K.", "at_300_k_w_per_m_k": 0.15, "along_x_y_and_z_at_300_k_w_per_m_k": [0.143, 0.143, 0.163], "by_temperature_w_per_m_k": {"100 K": 0.131, "150 K": 0.141, "200 K": 0.145, "250 K": 0.148, "300 K": 0.15, "400 K": 0.151, "500 K": 0.152, "600 K": 0.152}}, "dielectric_response": {"method": "Perturbation theory in r²SCAN+rVV10 by our DFT code, on one shifted k-point, with the ions' part from the harmonic modes at Γ. One soft mode can dominate that part in a cell.", "known_error": "These weren't checked against measurements, and defect levels in a quenched cell's gap can inflate them. In 99 chalcogenide cells the electronic constant was a median 6% above that of a method in VASP, and the static one 9%.", "electronic_dielectric_constant": 6.03, "static_dielectric_constant": 8.04, "mean_born_charges_e": {"Ge": 2.31, "Se": -1.09}}, "run_times": ["r²SCAN+rVV10 relaxation, perturbation theory with a field and Allen–Feldman sums in our DFT code (100 atoms): 1,339 s on 16 vCPUs (AMD EPYC)."]}